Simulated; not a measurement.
{"formula": "Pd6PtCu", "space_group": "P4/mmm", "property": "electric field gradients and quadrupole couplings", "method": {"name": "r²SCAN", "program": "dft", "known_error": "In our tests on 74 crystals, none a known magnet or with a U, 83 quadrupole couplings lay typically 10% from the measured ones, but small ones can be far off, and in four salts with nearly degenerate d orbitals Fe's Mössbauer splittings were mostly 1.6 to 3 times too large."}, "notes": ["Spin–orbit coupling is left out, which can move the gradients at and beside Pt. In our tests it moved some heavy elements' by next to nothing, and Bi's in Bi₂Se₃ by over half.", "The gradients are those of the magnetic state, whose order, uneven filling of the orbitals or slight distortion can give a site a gradient or an asymmetry that the structure's symmetry forbids.", "The remaining notes are on the crystal's structure and ground state.", "The magnetic orders were compared without spin–orbit coupling, which is strong on Pt, and can change which is lowest."], "caution": "Some of these results are doubtful; see the notes after them.", "values": {"sites": null}, "structure": {"cell": {"a": 3.878, "c": 7.763}, "sites": [["Pd", "1a", 0, 0, 0], ["Pd", "1b", 0, 0, 0.5], ["Pd", "4i", 0, 0.5, 0.2563], ["Pt", "1c", 0.5, 0.5, 0], ["Cu", "1d", 0.5, 0.5, 0.5]], "relaxed_in": "r²SCAN", "starting_structure": "a calculated one from the Alexandria database"}, "ground_state": {"method": "r²SCAN", "program": "dft", "energy_above_hull_meV_per_atom": 17, "magnetic_order": "ferromagnetic"}, "notes_on_the_results": {"notes": ["The gradients are for atoms at rest. Vzz is the tensor's principal value of largest size, in 10²¹ V/m², and η its asymmetry. A site's number counts its element's sites in the structure's order. None is given as a value, since a gradient at Pt didn't settle.", "The gradient at Pt didn't settle, since its Vzz of about −0.18 changes by 0.25 on a coarser mesh of k-points.", "Vzz at other sites: Pd1 −1.38, Pd2 +1.33, Pd3 +0.14, Cu +0.75. Vzz at Pd3 is unsure, since it changes much with the k-points.", "At another element's site that isn't called unsure, a coarser mesh of k-points may change the gradient by up to a quarter, or by 0.04 × 10²¹ V/m² where it is small.", "The remaining notes are on the crystal's structure and ground state.", "The crystal lies 17 meV per atom above another structure of this formula, one from OQMD in space group Fm-3m.", "DFT often gives a metal weak moments that the real one lacks, so this one's may not be real.", "Spin–orbit coupling takes the ground state's largest spin moment from 0.35 to 0.24 μB."]}, "run_times": {"this_property": ["r²SCAN single point with electric field gradients, 2 runs (8 atoms, spin-polarised, 800 eV cutoff): 67 s (1,536 k-points) and 83 s (3,388 k-points) on 16 vCPUs (AMD EPYC)."]}}